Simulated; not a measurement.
{"formula": "C16H13NO2S", "space_group": "Cc", "property": "effective masses", "method": {"name": "r²SCAN+rVV10 without spin–orbit coupling or phonons, as the bare bands' conductivity masses, averaged over each edge's carriers at 300 K", "program": "The DFT code and BoltzTraP2 26.3.1", "known_error": "We have no test on crystals of molecules or on bands as narrow as its electrons', whose masses depend strongly on the functional, and whose real carriers often hop as small polarons."}, "notes": ["A carrier's mass is the harmonic mean over directions.", "The distance to the next band is the least at one k-point, among the states within 0.1 eV of the edge.", "Values are capped at 50 mₑ. A heavier mass is only rough, and the interpolation's noise can make it far too light.", "Coordinates of k are in the reciprocal axes of the conventional cell.", "The remaining notes are on the crystal's structure and ground state.", "In a crystal of molecules, the gap in r²SCAN+rVV10 was typically 35 to 45% narrower than by G₀W₀ in our tests."], "values": {"electron_mass_mₑ": 3.6, "electron_masses_by_direction_mₑ": {"at 14° from the normal to the ab plane": 1.5, "at 14° from a": 7.7, "along b": 37}, "electron_density_of_states_mass_mₑ": 6.8, "effective_density_of_conduction_states_at_300_K_per_cm3": 4.4e+20, "conduction_bottom_at": "near k = (0.66, 0.11, −0.55)", "distance_to_the_next_conduction_band_eV": 0.0, "hole_mass_mₑ": 3.0, "hole_masses_by_direction_mₑ": {"at 11° from the normal to the ab plane": 1.2, "at 11° from a": 5.1, "along b": "over 50"}, "hole_density_of_states_mass_mₑ": 5.8, "effective_density_of_valence_states_at_300_K_per_cm3": 3.5e+20, "valence_top_at": "zone-boundary point k = (0, 1, 0)", "distance_to_the_next_valence_band_eV": 0.0}, "structure": {"cell": {"a": 10.776, "b": 13.148, "c": 8.962, "beta": 95.71}, "sites": [["C", "4a", 0, 0.0189, 0], ["C", "4a", 0.059, 0.3112, 0.33], ["C", "4a", 0.0959, 0.1773, 0.5214], ["C", "4a", 0.1044, 0.2798, 0.4764], ["C", "4a", 0.1431, 0.1493, 0.6657], ["C", "4a", 0.1605, 0.353, 0.576], ["C", "4a", 0.1709, 0.4611, 0.5268], ["C", "4a", 0.2008, 0.2209, 0.7656], ["C", "4a", 0.2077, 0.3223, 0.7182], ["C", "4a", 0.2553, 0.1908, 0.9162], ["C", "4a", 0.2665, 0.2635, 0.0327], ["C", "4a", 0.2992, 0.0918, 0.9448], ["C", "4a", 0.3218, 0.2331, 0.1697], ["C", "4a", 0.354, 0.0614, 0.0858], ["C", "4a", 0.3645, 0.1345, 0.1966], ["C", "4a", 0.4065, 0.2239, 0.4084], ["H", "4a", 0.0866, 0.0543, 0.0468], ["H", "4a", 0.0802, 0.4925, 0.4849], ["H", "4a", 0.2098, 0.4917, 0.1199], ["H", "4a", 0.1357, 0.0712, 0.7018], ["H", "4a", 0.23, 0.3396, 0.0163], ["H", "4a", 0.255, 0.378, 0.7925], ["H", "4a", 0.2305, 0.4663, 0.4351], ["H", "4a", 0.294, 0.0367, 0.8549], ["H", "4a", 0.3539, 0.2192, 0.5059], ["H", "4a", 0.3894, 0.015, 0.6058], ["H", "4a", 0.4418, 0.5008, 0.5885], ["H", "4a", 0.4495, 0.4286, 0.422], ["H", "4a", 0.5009, 0.2524, 0.4388], ["O", "4a", 0.3426, 0.2896, 0.2976], ["O", "4a", 0.4136, 0.125, 0.3418], ["N", "4a", 0.0249, 0.3406, 0.211], ["S", "4a", 0.0273, 0.0912, 0.3888]], "relaxed_in": "r²SCAN+rVV10", "starting_structure": "a measured one from the Crystallography Open Database"}, "ground_state": {"method": "r²SCAN+rVV10", "program": "dft", "energy_above_hull_meV_per_atom": 233, "magnetic_order": "none"}, "notes_on_the_results": {"notes": ["Holes, whose edge lies at the zone-boundary point k = (0, 1, 0): 1.23 mₑ at 11° from the normal to the ab plane, 5.10 at 11° from a and 990 along b, with a harmonic mean of 2.97. Their density-of-states mass, with all bands and valleys, is 5.79 mₑ. At the edge's own wavevector, the next band lies 0.18 eV lower. Among the states within 0.1 eV of the edge, that vertical distance falls to zero.", "The remaining notes are on the crystal's structure and ground state.", "Its volume ends 7% smaller than in the measured structure from which it began. The calculation leaves out thermal and zero-point expansion."]}, "run_times": {"this_property": ["r²SCAN+rVV10 single point with band energies, 7 runs (66 atoms, 16 k-points): from 15 s (bands at 1 k-point) to 2.7 min (bands at 229 k-points) on 16 vCPUs, summing to 8.8 min.", "BoltzTraP2, band interpolation and Boltzmann transport (66 atoms, 4 bands, 503 irreducible k-points): 11 s on 4 vCPUs (AMD EPYC).", "Together these used 2.4 vCPU-hours."]}}